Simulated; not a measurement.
{"formula": "BaMg3Au2", "space_group": "P6/mmm", "property": "optical response and colour of a metal", "method": {"name": "r²SCAN", "program": "dft", "known_error": "In our tests on 21 metals, its reflectance near 633 nm missed the measured one by 4 percentage points in the median, but by 19 to 28 in copper, TiN and AuAl₂, and in an earlier test by 38 in VN."}, "notes": ["The spectrum is that of independent particles, without local fields or spin–orbit coupling. The free electrons' damping isn't calculated, but taken as 0.1 eV. The transitions between bands are smeared by 0.1 eV, and their lifetimes, which would smooth peaks and dips, are left out.", "A reflectance is a flat surface's at normal incidence, and the colour is that of its mirror reflection in daylight. They and ε are means over polarisations. The film is free-standing and has that mean ε, and the sunlight is AM1.5G. The sphere is far smaller than the wavelength, and a value for a range is a mean over photon energy.", "r²SCAN puts the filled d bands of Au too high, so any transitions from them begin too low, in a true metal by some tenths of an eV.", "The lowest plasmon is taken as the first energy at which ε₁ rises through zero with an ε₂ under 2, or under 5 if that zero is sharp. The strongest peak of energy loss can lie far higher. Over 8 eV ε₁ often grazes zero, so the plasmon can be many eV wide, and another zero could have counted. Its energy hasn't been tested against measurement."], "structure": {"cell": {"a": 10.658, "c": 4.464}, "sites": [["Ba", "1a", 0, 0, 0], ["Ba", "2d", "1/3", "2/3", 0.5], ["Mg", "3f", 0.5, 0, 0], ["Mg", "6k", 0.2985, 0, 0.5], ["Au", "6l", 0.1898, 0.3796, 0]], "relaxed_in": "r²SCAN", "starting_structure": "a calculated one from the Alexandria database"}, "values": {"unscreened_plasma_energy_of_free_electrons_eV": 3.96, "least_unscreened_plasma_energy_over_polarisations_eV": 3.01, "polarisation_of_plasmon_and_onset": "along c", "lowest_plasmon_eV": 8.81, "interband_onset_eV": null, "reflectance_percent": {"450 nm": 68, "550 nm": 74, "633 nm": 78, "650 nm": 79}, "permittivity_at_633_nm": {"ε1": -17, "ε2": 11}, "interband_ε2": {"0.5 eV": 75, "0.75 eV": 69, "1 eV": 53, "1.25 eV": 34, "1.5 eV": 26, "2 eV": 10, "3 eV": 4.4, "5 eV": 3.6}, "plasmonic_quality_−ε1/ε2_at_633_nm": 1.5, "colour_CIELAB": {"L*": 89, "a*": 0, "b*": 5, "C*": 5}, "sunlight_absorbed_by_an_opaque_piece_percent": 26, "daylight_through_a_10_nm_film_percent": 35, "width_of_hyperbolic_range_eV": 0.0, "absorption_of_a_small_sphere_in_water_um2_per_um3": {"400 to 700 nm": 25, "700 to 1350 nm": 3.2}, "mean_interband_ε2_from_800_to_2500_nm": 50}, "ground_state": {"method": "r²SCAN", "program": "dft", "energy_above_hull_meV_per_atom": 19, "magnetic_order": "none"}, "notes_on_the_results": {"notes": ["The free electrons' plasma energy is 3.96 eV (3.0 across c and 5.4 along c). The plasmon is given for light polarised along c, where the crystal conducts best. With the transitions between bands, the lowest plasmon lies at 8.81 eV, where that polarisation's ε₁ rises through zero and ε₂, with the free electrons' part, is 1.1.", "For light polarised along c, the ε₂ of the transitions between bands is already over 1 at 0.3 eV, the lowest energy that is looked at, so no onset is given. A clear window, in which it stays under 1 just above the plasmon, is looked for only where the plasmon lies under 5 eV.", "At 633 nm, depending on the polarisation, it reflects 76% across c and 82% along c, a contrast of 6 points.", "Between 0.5 and 5 eV, a small sphere of it in water absorbs with its most prominent peak at 3.64 eV, where its cross-section for each volume is 117 μm² per μm³ and ε is −3.4 + 2.3i for the polarisation that absorbs most. The sphere's plasmon needs ε₁ near −3.5 and a small ε₂."]}, "run_times": {"this_property": ["r²SCAN single point with independent-particle optics (18 atoms, 160 k-points, 258 bands, k·p interpolation between the k-points): 4.2 min on 4 vCPUs (AMD EPYC)."]}}